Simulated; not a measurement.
{"formula": "Ba3TiNb4O15", "space_group": "Pc", "property": "orbital make-up of the electronic states", "method": {"name": "r²SCAN, with Löwdin's projections of the states", "program": "our DFT code", "known_error": "In our tests on 61 crystals, our DFT code and VASP agreed within 0.05 eV on a centre and 1 point on a share nine times in ten, but another choice of orbitals often changes a share by 10 to 60% of itself, and typically moves a centre by 0.1 eV, or by 0.3 for an early metal's d and 0.7 for a metal's p."}, "notes": ["Our DFT code projects the states on free atoms' orbitals, made orthogonal by Löwdin's method, and our own script averages over energy, so counts and shares are approximate.", "A shell's centre is the mean energy of the middle 80% of its filled states, over all its element's atoms, and its marks are the means around their 10% and 90% points. Its count includes its share of the bonds, so a formally empty shell has one too.", "What a shell has below the lowest energy that is counted, as in the 2s bands of N, O and F, is left out, so its count can be short.", "Energies are from the valence-band top, and states are counted down to −12 eV, or −17 for Ba 5p. A shell may have gaps between its marks, so its centre is a mean and needn't be a level. Weight in a distant band can pull a mark far out, and the centre too.", "The shares of the highest filled and the lowest empty state are means over any states that are degenerate with them. Those within 0.3 eV can differ, since a flatter band nearby can outweigh that state.", "The rest of the states lies in shells that aren't named, such as most elements' outer s, or in no orbital, as between the atoms. Most metals' empty p shells aren't projected on, so their neighbours' counts and shares take in part of that weight.", "The empty d shell of Ba is projected on for the shares, and not for the counts.", "The d shell of Ba is wide enough to take in part of the neighbours' states, so its weight in the filled states can be too high.", "These states are calculated without spin–orbit coupling, which would split Ba 5p.", "The remaining notes are on the crystal's structure and ground state.", "The gap in r²SCAN is typically 20 to 30% too narrow, by our tests."], "values": {"filled_shells": {"Ba 5p": {"electrons_per_atom": 5.9, "centre_eV": -10.6, "lower_mark_eV": -11.0, "upper_mark_eV": -8.9}, "Ti 3d": {"electrons_per_atom": 2.0, "centre_eV": -2.78, "lower_mark_eV": -4.3, "upper_mark_eV": -1.3}, "Nb 4d": {"electrons_per_atom": 2.5, "centre_eV": -3.76, "lower_mark_eV": -5.1, "upper_mark_eV": -2.1}, "O 2p": {"electrons_per_atom": 5.0, "centre_eV": -2.28, "lower_mark_eV": -4.5, "upper_mark_eV": -0.7}}, "shares_within_0.3_eV_of_the_valence_band_top_percent": {"O 2p": 97, "Ba 5d": 1, "the rest": 1}, "shares_within_0.3_eV_of_the_conduction_band_bottom_percent": {"Nb 4d": 77, "O 2p": 13, "Ti 3d": 7, "Ba 5d": 1, "the rest": 2}, "shares_of_the_highest_filled_state_percent": {"O 2p": 98, "Ba 5d": 1, "the rest": 1}, "shares_of_the_lowest_empty_state_percent": {"Nb 4d": 82, "O 2p": 11, "Ti 3d": 4, "Ba 5d": 1, "the rest": 2}}, "structure": {"cell": {"a": 4.03, "b": 12.575, "c": 12.589, "beta": 90}, "sites": [["Ba", "2a", 0, 0.0576, 0], ["Ba", "2a", 0.0042, 0.3999, 0.348], ["Ba", "2a", 0.987, 0.2473, 0.6518], ["Ti", "2a", 0.4637, 0.1746, 0.4456], ["Nb", "2a", 0.4665, 0.3258, 0.8743], ["Nb", "2a", 0.4734, 0.0363, 0.7373], ["Nb", "2a", 0.473, 0.4624, 0.5853], ["Nb", "2a", 0.555, 0.2472, 0.1595], ["O", "2a", 0.0068, 0.0404, 0.7277], ["O", "2a", 0.0073, 0.3275, 0.8594], ["O", "2a", 0.0083, 0.4579, 0.5735], ["O", "2a", 0.011, 0.2468, 0.1525], ["O", "2a", 0.0232, 0.1765, 0.4457], ["O", "2a", 0.5048, 0.2403, 0.9961], ["O", "2a", 0.5039, 0.3885, 0.719], ["O", "2a", 0.5058, 0.0312, 0.3723], ["O", "2a", 0.5055, 0.1814, 0.7899], ["O", "2a", 0.5074, 0.0919, 0.1472], ["O", "2a", 0.5077, 0.4039, 0.16], ["O", "2a", 0.508, 0.4656, 0.9357], ["O", "2a", 0.5081, 0.1081, 0.5815], ["O", "2a", 0.5091, 0.3227, 0.5081], ["O", "2a", 0.5125, 0.2521, 0.309]], "relaxed_in": "r²SCAN", "starting_structure": "a calculated one from the Alexandria database"}, "ground_state": {"method": "r²SCAN", "program": "our DFT code", "energy_above_hull_meV_per_atom": 15, "magnetic_order": "none"}, "notes_on_the_results": {"notes": ["The highest energy at which Ba 5p holds most of the states is −9.80 eV, and the next band begins 4.40 eV above that."]}, "run_times": {"this_property": ["Our DFT code, r²SCAN single point with density of states, 2 runs (46 atoms, 54 k-points, 350-point k-mesh for the density of states): 10 to 12 min each on 16 vCPUs (Intel Xeon).", "Of these, the runs added for the analysis of the shells (methods run: r²SCAN) used 2.7 vCPU-hours.", "Of these, the runs added for the analysis of the band edges (methods run: r²SCAN) used 3.2 vCPU-hours.", "A calculation may also rest on runs that weren't added for it."]}}